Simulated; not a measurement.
{"formula": "CrUF6", "space_group": "C2/m", "property": "refractive index and optical absorption", "method": {"name": "r²SCAN+U by independent particles, moved to HSE06's gap, without excitons, local fields, phonons or spin–orbit coupling", "program": "dft", "known_error": "We have no test on magnets, and in our tests on 54 other crystals with direct gaps over 1.2 eV, it missed the refractive index measured below the gap by 3% on average."}, "notes": ["Spin–orbit coupling, which is left out, splits a partly filled f shell, and may change the gap and this spectrum markedly.", "The onsets share the error of HSE06's gap. We have no test on such magnets, and in our tests on four magnetic dioxides of actinides HSE06 missed the measured gap by 0.3 eV on average.", "Coordinates of k are in the reciprocal axes of the conventional cell.", "The remaining notes are on the crystal's structure and ground state.", "The ground state's moments on uranium are the spins alone, without the orbital moments that spin–orbit coupling brings. The real moments on uranium, and their order, may be quite different, or they may vanish.", "In our tests on five chlorides and bromides, the gap in r²SCAN with a U was up to 1.5 eV too narrow. We have tested no fluoride, whose gap may be several eV too narrow.", "r²SCAN+U can choose the wrong magnetic order, or give one to a crystal that really has none.", "With a U, an order of the d orbitals can distort a crystal far more than it really does."], "caution": "Some of these results are doubtful; see the notes after them.", "structure": {"cell": {"a": 10.32, "b": 5.922, "c": 5.854, "beta": 124.08}, "sites": [["Cr", "2a", 0, 0, 0], ["U", "2d", 0, 0.5, 0.5], ["F", "4i", 0.2569, 0, 0.3472], ["F", "8j", 0.0413, 0.2371, 0.8084]], "relaxed_in": "r²SCAN+U (U = 1 eV on Cr and 1 eV on uranium)", "starting_structure": "a calculated one from the Alexandria database"}, "values": {"refractive_index_at_long_wavelengths": 1.68, "electronic_permittivity": 2.81, "refractive_index_at_589_nm": 2.06, "refractive_index_at_589_nm_by_polarisation": {"along c": 1.54, "along b": 1.54, "perpendicular to the bc plane": 2.83}, "birefringence_at_long_wavelengths": 0.489, "birefringence_at_589_nm": 1.292, "abbe_number": null, "onset_of_direct_absorption_at_1_per_μm_eV": 2.39, "onset_above_band_gap_eV": 0.0, "onset_of_direct_absorption_at_10_per_μm_eV": 2.4, "direct_absorption_at_589_nm_per_μm": 0, "efficiency_of_an_ideal_solar_cell_0.5_μm_thick_by_direct_absorption_percent": 13.1}, "ground_state": {"method": "r²SCAN+U", "program": "dft", "energy_above_hull_meV_per_atom": 85, "magnetic_order": "ferromagnetic"}, "notes_on_the_results": {"notes": ["Every transition is moved up by 1.48 eV, which makes the least direct gap 2.39 eV, as in HSE06. That is also its band gap.", "The transition across r²SCAN+U's least direct gap, at the zone-boundary point k = (1, 0, 0), is weak: its Kane energy 2|p|²/m is 0.45 eV, as a mean over polarisations. No transition at that point up to 3.0 eV higher has a mean Kane energy of 1 eV. But absorption is strong just above that gap, so the transition across the least direct gap doesn't describe the edge.", "Some polarisation reaches 1 per μm at 2.39 eV, and at 2.66 eV all of them do, a spread of 0.28 eV. The first polarisation lies nearly perpendicular to the bc plane and the last along c, 86° apart.", "Up to 9 eV, the mean ε₂, smoothed by 0.1 eV, has peaks of 7.1 at 2.5 eV, 0.44 at 4.2 eV and 1.0 at 7.0 eV.", "The mean index rises by 0.5601 from 656 to 486 nm, for an Abbe number of 1.9, which doesn't count, since the crystal absorbs at or near those wavelengths.", "Sunlight (AM1.5G) offers 7.7 mA/cm² above the band gap of 2.39 eV, of which a film 500 nm thick on a mirror, with no reflection at its front, absorbs 6.8. With only the radiative loss of a perfect absorber with that gap, a film's efficiency would be 13.1%. That is as uncertain as the absorption near the edge.", "The shift exceeds the gap that it corrects, so the strength of the absorption near the edge is uncertain. Where that absorption is strong, the index is uncertain too, even at long wavelengths. In a magnet one shift for all transitions is crude, and those within an ion's own shell, which colour many such crystals, are missing. With uranium, spin–orbit coupling could lower the edge by anything from almost nothing to about 1.2 eV, and no value from this spectrum is corrected for that. If p, d or f levels of uranium form a band edge, spin–orbit coupling mixes them, which can brighten a weak or forbidden transition, though not one that parity forbids, and can shrink the spread between polarisations. r²SCAN+U misplaces the f levels of uranium, so the transitions from or to them are unreliable.", "The remaining notes are on the crystal's structure and ground state.", "The crystal's relaxation moved far from the starting structure.", "The crystal's relaxation began in space group I4/mmm with 8 atoms in the primitive cell, and didn't keep that symmetry."]}, "run_times": {"this_property": ["HSE06 single point with band energies, 2 runs (8 atoms, 48 k-points, bands at 2 k-points, spin-polarised): 87 s to 1.7 min each on 16 vCPUs (Intel Xeon).", "PBEsol+U single point, 2 runs (8 atoms, 16 k-points, spin-polarised): 6 to 7 s each on 4 vCPUs (Intel Xeon).", "PBEsol+U search for the lowest filling of the orbitals (8 atoms, 16 k-points, spin-polarised, light settings): 33 s on 4 vCPUs (Intel Xeon).", "r²SCAN+U single point with independent-particle optics, 2 runs (8 atoms, 336 k-points, spin-polarised): 50 s (1 k-point for the optics, 29 empty bands) and 4.8 min (47 empty bands, k·p interpolation between the k-points) on 16 vCPUs (Intel Xeon).", "Together these used 2.4 vCPU-hours."]}}